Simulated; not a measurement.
{"formula": "Ca2MgIrO6", "space_group": "P2_1/c", "property": "relaxed structure and formation energy", "method": {"name": "r²SCAN", "program": "dft", "known_error": "On oxides and halides in our tests, it missed measured formation enthalpies by 0.07 eV per atom and volumes by 1% on average. Its competing phases and elements may have used one too. Put on one zero, their energies agreed within 0.13 meV per atom in nine of ten, but about one magnetic run in fifty ended in another state."}, "notes": ["A learned potential took the relaxation's first steps, and DFT finished it. No distortion of lower symmetry was looked for, except any that an order of spins or orbitals brings, so the crystal may be unstable against one.", "The values with spin–orbit coupling rest on a further run, with no atom moved and the spins started along c. All the others leave it out.", "The hull is built from a list of measured and predicted phases of these elements, in the same method. Most of those were relaxed by a learned potential and then loosely by DFT, which in a few left the potential's cell as it was.", "In our tests the cohesive energies of 22 transition metals missed by 0.4 eV per atom on average, and a compound carries its elements' errors in proportion.", "A label such as O1 counts that element's sites, in the structure's order.", "The formation energy is relative to fcc Ca, hcp Mg, fcc Ir and O₂ molecules.", "Our list of phases has no other structure of this formula, so none was compared.", "Its gap is called direct or indirect in the zone of the magnetic cell, which is twice as large as the crystal's primitive cell and folds its bands.", "Its band edges weren't searched for again with spin–orbit coupling, so its gap with that may be too wide. Its two gaps alone don't show whether spin–orbit coupling has inverted the bands.", "The magnetic orders were compared without spin–orbit coupling, which is strong on Ir, and can change which is lowest.", "r²SCAN can choose the wrong magnetic order, or give one to a crystal that really has none."], "caution": "Some of these results are doubtful; see the notes after them.", "values": {"formation_energy_eV_per_atom": -2.317, "energy_above_hull_meV_per_atom": 0, "cohesive_energy_eV_per_atom": 5.32, "band_gap_eV": 0.47, "gap_is_direct": true, "least_direct_gap_eV": 0.47, "density_g_per_cm3": 5.69, "volume_Å3_per_atom": 11.47, "magnetic_order": "antiferromagnetic", "kind_of_order_is_decided_in_this_method": true, "net_moment_μB_per_formula_unit": 0.0, "formation_energy_with_spin_orbit_eV_per_atom": -2.326, "band_gap_with_spin_orbit_eV": 0.4, "dimensions_of_bonding": 3, "is_polar": false, "nearest_neighbours_Å": {"Ir–O": 1.93, "Mg–O": 2.04, "Ca–O": 2.32}, "neighbours": {"Ca": "8 O at 2.32 to 2.70 Å [1 more O at 3.14 Å]", "Mg": "6 O (2 at 2.04, 2 at 2.06 and 2 at 2.07 Å) [MgO₆ octahedron]", "Ir": "6 O at 1.93 Å [IrO₆ octahedron]", "O1": "1 Ir at 1.93 Å, 1 Mg at 2.04 Å and 2 Ca at 2.32 and 2.39 Å", "O2": "1 Ir at 1.93 Å, 1 Mg at 2.06 Å and 3 Ca (1 at 2.35, 1 at 2.58 and 1 at 2.67 Å)", "O3": "1 Ir at 1.93 Å, 1 Mg at 2.07 Å and 3 Ca (1 at 2.36, 1 at 2.55 and 1 at 2.70 Å)"}, "shortest_distances_of_other_pairs_Å": {"Ca–Mg": 3.12, "Ca–Ir": 3.13, "Ca–Ca": 3.77, "Mg–Ir": 3.84}, "lowest_mixture_of_other_formulas": [{"formula": "Ca3IrO6", "space_group": "R-3", "share_of_atoms": 0.667, "formation_energy_eV_per_atom": -2.364, "structure_is_from": "OQMD"}, {"formula": "MgO", "space_group": "Fm-3m", "share_of_atoms": 0.167, "formation_energy_eV_per_atom": -2.973, "structure_is_from": "the Materials Project"}, {"formula": "MgIr2O6", "space_group": "P4_2/mnm", "share_of_atoms": 0.15, "formation_energy_eV_per_atom": -1.348, "structure_is_by_analogy": true}, {"formula": "O2", "space_group": "C2/m", "share_of_atoms": 0.017, "formation_energy_eV_per_atom": -0.028, "structure_is_from": "the Materials Project"}], "energy_above_that_mixture_meV_per_atom": -43}, "structure": {"cell": {"a": 5.384, "b": 5.546, "c": 9.377, "beta": 125.02}, "sites": [["Ca", "4e", 0.2614, 0.0548, 0.7486], ["Mg", "2a", 0, 0, 0], ["Ir", "2d", 0.5, 0, 0.5], ["O", "4e", 0.1688, 0.0263, 0.258], ["O", "4e", 0.2554, 0.6961, 0.0445], ["O", "4e", 0.3565, 0.214, 0.0487]], "relaxed_in": "r²SCAN", "before_relaxation": {"source": "a calculated one from the Alexandria database", "space_group": "P2_1/c", "cell": {"a": 5.442, "b": 5.625, "c": 9.479, "beta": 125}, "sites": [["Ca", "4e", 0.262, 0.0564, 0.7485], ["Mg", "2a", 0, 0, 0], ["Ir", "2d", 0.5, 0, 0.5], ["O", "4e", 0.1651, 0.0291, 0.2578], ["O", "4e", 0.2553, 0.6951, 0.0461], ["O", "4e", 0.3599, 0.2127, 0.0508]]}}, "notes_on_the_results": {"notes": ["Through its 8 O, Ca shares faces with 1 Mg and 1 Ir, edges with 4 Ca, 2 Mg and 2 Ir, and corners with 6 Ca, 1 Mg and 1 Ir. Through its 6 O, Mg shares faces with 2 Ca, edges with 4 Ca, and corners with 2 Ca and 6 Ir. Through its 6 O, Ir shares faces with 2 Ca, edges with 4 Ca, and corners with 2 Ca and 6 Mg.", "The relaxed crystal is itself among the listed phases, one from Alexandria.", "Without a U, the gap in r²SCAN of a compound with moments on an open d shell can be several times too narrow."]}, "run_times": {"relaxation_and_ground_state": ["The learned potential PET-MAD, first guess at the structure, which DFT may not use (20 atoms): 13 s on 4 vCPUs (AMD EPYC).", "r²SCAN single point, 2 runs (20 atoms): 15 s (36 k-points, spin-polarised) and 18 s (90 k-points, light settings) on 4 vCPUs (AMD EPYC).", "r²SCAN single point, 14 runs (spin-polarised): from 10 s (20 atoms, 90 k-points, light settings) to 36 s (40 atoms, 96 k-points) on 16 vCPUs (AMD EPYC), summing to 4.8 min.", "r²SCAN relaxation, 2 runs (spin-polarised): 25 s (20 atoms, 90 k-points, 5 steps) and 58 s (40 atoms, 96 k-points, 4 steps) on 16 vCPUs.", "r²SCAN single point with band energies, 4 runs (40 atoms, spin-polarised): from 31 s (36 k-points, bands at 13 k-points) to 1.7 min (96 k-points, bands at 174 k-points) on 16 vCPUs (AMD EPYC), summing to 3.8 min.", "r²SCAN+SOC single point with band energies (40 atoms, 36 k-points, bands at 13 k-points): 6.1 min on 16 vCPUs (AMD EPYC).", "Together these used 4.3 vCPU-hours."]}}